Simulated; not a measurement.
{"formula": "MnSe2", "space_group": "Pa-3", "property": "relaxed structure and ground state", "method": {"name": "RPBE", "program": "dft", "in_general": "The crystal is relaxed with density functional theory in a plane-wave PAW code, using RPBE, a GGA functional, with spin. DFT starts from a learned potential's guess (PET-MAD or PET-OMat) where that lies near the starting structure, and from the starting structure too where the guess goes far. A few collinear magnetic orders are tried wherever a moment survives, and the relaxation keeps the starting symmetry unless such an order lowers it. All this is at 0 K, for perfectly ordered crystals, without zero-point energy, spin–orbit coupling, a Hubbard U or long-range dispersion forces."}, "structure": {"cell": {"a": 6.471}, "sites": [["Mn", "4a", 0, 0, 0], ["Se", "8c", 0.3916, 0.3916, 0.3916]], "relaxed_in": "RPBE", "starting_structure": "a measured one from the Crystallography Open Database", "before_relaxation": {"space_group": "Pa-3", "cell": {"a": 6.417}, "sites": [["Mn", "4a", 0, 0, 0], ["Se", "8c", 0.393, 0.393, 0.393]]}}, "values": {"volume_Å3_per_atom": 22.58, "density_g_per_cm3": 5.22, "formation_energy_eV_per_atom": -0.282, "band_gap_eV": 0.34, "least_direct_gap_eV": 0.59, "magnetic_order": "antiferromagnetic", "net_spin_moment_μB_per_formula_unit": 0.0, "largest_atomic_spin_moment_μB": 4.19}, "measured": ["Measured at an unlisted temperature: a = 6.417 Å (Elliott, Journal of the American Chemical Society, 1937; COD 1010097). Cells that old were often given in kX units, and so may be 0.2% too short. The relaxed volume is 2.5% larger. In the measured cell, the relaxed fractional coordinates put every atom within 0.02 Å of its measured place."], "notes_on_the_results": {"notes": ["Relaxed MnSe₂: space group Pa-3, 12 atoms in the primitive cell, 22.58 Å³ per atom, 5.22 g/cm³", "Neighbours: Mn has 6 Se at 2.72 Å [MnSe₆ octahedron, angles 86 to 94°]. Se has 1 Se at 2.43 Å and 3 Mn at 2.72 Å.", "DFT ends in this structure both from the starting structure and from a learned potential's guess.", "Formation energy: −0.282 eV per atom, from α-Mn (space group I-43m, taken as ferrimagnetic, unlike the real metal) and trigonal Se (space group P3_121).", "Magnetism: antiferromagnetic, with no net moment. Spins are opposed in 2/3 of the Mn–Mn pairs at 4.58 Å and in 1/3 at 6.47 Å. The moments within atomic spheres, whose radii are about 0.4 of each atom's shortest bond and so grow with it, are Mn ±4.19 μB.", "This is the lowest state found from 19 collinear starts. On one structure close to the final one, rougher runs with fewer k-points give the states these energies in meV per Mn, by the share of Mn–Mn pairs that are opposed: this order (2/3 at 4.58 Å and 1/3 at 6.47 Å), −151; 2/3 at 4.58 Å and none at 6.47 Å, −146; half at 4.58 Å and all at 6.47 Å, −129; 1/3 at 4.58 Å and 1/3 at 6.47 Å, −92; parallel, 0. With each relaxed and with the full k-points, this state lies 118 meV per Mn below parallel spins. In the list, the states at −146, −92 and 0 are metals.", "This order shifts atoms by up to 0.02 Å, which is averaged out in the structure above. Before that averaging, Mn has 6 Se (2 at 2.70, 3 at 2.73 and 1 at 2.75 Å).", "Band gap (RPBE): 0.34 eV, indirect. The least direct gap is 0.59 eV. That is in the zone of the magnetic cell, which is twice as large as the crystal's primitive cell and folds its bands."]}, "run_times": {"this_calculation": ["RPBE single point, 21 runs: from 5 s (12 atoms, 32 k-points, spin-polarised) to 29 s (24 atoms, 64 k-points, spin-polarised, light settings) on 4 vCPUs (AMD EPYC), summing to 4.6 min.", "RPBE single point, 20 runs (spin-polarised): from 5 s (24 atoms, 4×4×4 k-mesh, light settings) to 49 s (24 atoms, 216 k-points) on 16 vCPUs (AMD EPYC), summing to 5.9 min.", "RPBE relaxation, 11 runs (spin-polarised): from 8 s (12 atoms, 128 k-points, 5 steps) to 1.8 min (24 atoms, 100 k-points, 14 steps) on 16 vCPUs (AMD EPYC), summing to 4.3 min.", "RPBE relaxation (12 atoms, 54 k-points, spin-polarised, 4 steps): 9 s on 4 vCPUs (AMD EPYC).", "RPBE single point with band energies, 3 runs (24 atoms, 216 k-points, spin-polarised): from 43 s (bands at 10 k-points) to 3.1 min (bands at 57 k-points) on 16 vCPUs, summing to 6.8 min.", "Together these used 4.8 vCPU-hours."]}}